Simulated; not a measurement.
{"formula": "YbOBr", "space_group": "P4/nmm", "property": "Bader charges", "method": {"name": "r²SCAN+rVV10, with Bader's analysis of the density", "program": "our DFT code", "known_error": "In our tests on over 100 crystals, our DFT code's and VASP's mean charges of an element differed by 0.01 e in the median, and by about 0.3 e at most, in perchlorates, where our DFT code's match a calculation with all the electrons."}, "notes": ["A Bader charge is not an oxidation state: in a salt it's usually smaller, and in an alloy it also counts how the atoms share the space.", "Our own script averages the atoms' charges, and gives any maximum of the density on a bond between two like atoms of a non-metal or metalloid to those atoms.", "The values leave out spin–orbit coupling.", "The remaining notes are on the crystal's structure and ground state.", "r²SCAN binds trivalent Yb too weakly, by about 0.6 eV for each Yb atom beyond its usual error, and divalent YbCl₂ by 0.4, in our tests against measurement. It also puts Yb's filled 4f levels too high, which narrows the gap of a compound of divalent Yb or closes it.", "The ground state's two gaps alone don't show whether spin–orbit coupling has inverted the bands.", "Beside the open 4f shell of trivalent Ce, Eu or Yb, the gap in r²SCAN+rVV10 usually opens at the 4f levels, and was 4 to 8 times too narrow in our tests on five oxides.", "r²SCAN+rVV10 can choose the wrong magnetic order, or give one to a crystal that really has none."], "caution": "The crystal's structure or ground state is in some doubt; see the notes after the results.", "values": {"mean_charges_e": {"Yb": 2.1, "O": -1.34, "Br": -0.75}, "mean_basin_volumes_Å3": {"Yb": 13.3, "O": 11.6, "Br": 33.5}}, "structure": {"origin_choice": 2, "cell": {"a": 3.746, "c": 8.318}, "sites": [["Yb", "2c", 0.25, 0.25, 0.1362], ["O", "2a", 0.75, 0.25, 0], ["Br", "2c", 0.25, 0.25, 0.6687]], "relaxed_in": "r²SCAN+rVV10", "starting_structure": "a measured one from the Crystallography Open Database"}, "ground_state": {"method": "r²SCAN+rVV10", "program": "our DFT code", "energy_above_hull_meV_per_atom": 5, "magnetic_order": "ferromagnetic", "kind_of_order_is_decided_in_this_method": false}, "notes_on_the_results": {"notes": ["The remaining notes are on the crystal's structure and ground state.", "The crystal lies 5 meV per atom above another structure of this formula, one built by analogy with a form of YbOCl, in space group R-3m.", "The magnetic order is undecided, since the lowest states are too close to rank with confidence."]}, "run_times": {"this_property": ["Our DFT code, r²SCAN+rVV10 single point with Bader charges (6 atoms, 512 k-points, spin-polarised): 45 s on 4 vCPUs (AMD EPYC)."]}}